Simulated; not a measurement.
{"formula": "Rb2MnCr2Se6", "space_group": "C2/m", "property": "orbital make-up of the electronic states", "method": {"name": "r²SCAN+rVV10, with Löwdin's projections of the states", "program": "our DFT code", "known_error": "In our tests on 61 crystals, our DFT code and VASP agreed within 0.05 eV on a centre and 1 point on a share nine times in ten, but another choice of orbitals often changes a share by 10 to 60% of itself, and typically moves a centre by 0.1 eV, or by 0.3 for an early metal's d and 0.7 for a metal's p."}, "notes": ["Our DFT code projects the states on free atoms' orbitals, made orthogonal by Löwdin's method, and our own script averages over energy, so counts and shares are approximate.", "A shell's centre is the mean energy of the middle 80% of its filled states, over all its element's atoms, and its marks are the means around their 10% and 90% points. Its count includes its share of the bonds, so a formally empty shell has one too.", "Energies are from the valence-band top, and states are counted down to −12 eV, or −17 for Rb 4p, Cr 3d and Se 4p. A shell may have gaps between its marks, so its centre is a mean and needn't be a level. Weight in a distant band can pull a mark far out, and the centre too.", "The shares of the highest filled and the lowest empty state are means over any states that are degenerate with them. Those within 0.3 eV can differ, since a flatter band nearby can outweigh that state.", "The rest of the states lies in shells that aren't named, such as most elements' outer s, or in no orbital, as between the atoms. Most metals' empty p shells aren't projected on, so their neighbours' counts and shares take in part of that weight.", "These states are calculated without spin–orbit coupling, which would split Rb 4p and Se 4p.", "The remaining notes are on the crystal's structure and ground state.", "Without a U, the gap in r²SCAN+rVV10 of a compound with moments on an open d shell can be several times too narrow.", "r²SCAN+rVV10 can choose the wrong magnetic order, or give one to a crystal that really has none."], "caution": "The crystal's structure or ground state is in some doubt; see the notes after the results.", "structure": {"cell": {"a": 6.423, "b": 11.119, "c": 8.195, "beta": 105.41}, "sites": [["Rb", "4g", 0, 0.168, 0], ["Mn", "2c", 0, 0, 0.5], ["Cr", "4h", 0, 0.3324, 0.5], ["Se", "4i", 0.2739, 0, 0.3283], ["Se", "8j", 0.2243, 0.1631, 0.6717]], "relaxed_in": "r²SCAN+rVV10", "starting_structure": "a calculated one from the Alexandria database"}, "values": {"filled_shells": {"Rb 4p": {"electrons_per_atom": 6.0, "centre_eV": -11.67, "lower_mark_eV": -12.3, "upper_mark_eV": -11.5}, "Mn 3d": {"electrons_per_atom": 5.3, "centre_eV": -3.58, "lower_mark_eV": -4.7, "upper_mark_eV": -2.2}, "Cr 3d": {"electrons_per_atom": 4.7, "centre_eV": -2.16, "lower_mark_eV": -4.7, "upper_mark_eV": -0.9}, "Se 4p": {"electrons_per_atom": 4.7, "centre_eV": -2.74, "lower_mark_eV": -4.6, "upper_mark_eV": -0.9}}, "shares_within_0.3_eV_of_the_valence_band_top_percent": {"Se 4p": 88, "Cr 3d": 8, "Mn 3d": 1, "the rest": 3}, "shares_within_0.3_eV_of_the_conduction_band_bottom_percent": {"Se 4p": 61, "Mn 3d": 24, "Cr 3d": 7, "the rest": 7}, "shares_of_the_highest_filled_state_percent": {"Se 4p": 98, "the rest": 2}, "shares_of_the_lowest_empty_state_percent": {"Se 4p": 49, "Mn 3d": 24, "Cr 3d": 12, "the rest": 15}, "other_spins_edge_below_the_valence_band_top_eV": 0.14, "other_spins_edge_above_the_conduction_band_bottom_eV": 0.73, "top_and_bottom_have_opposite_spins": false}, "ground_state": {"method": "r²SCAN+rVV10", "program": "our DFT code", "energy_above_hull_meV_per_atom": 6, "magnetic_order": "ferromagnetic", "kind_of_order_is_decided_in_this_method": false}, "notes_on_the_results": {"notes": ["The highest energy at which Rb 4p holds most of the states is −11.33 eV, and the next band begins 5.75 eV above that.", "The remaining notes are on the crystal's structure and ground state.", "The magnetic order is undecided, since the lowest states are too close to rank with confidence.", "The gap depends on the order: in r²SCAN+rVV10 and on the same k-points, another state, with opposed spins and no net moment, has a gap that is 0.11 eV wider."]}, "run_times": {"this_property": ["Our DFT code, r²SCAN+rVV10 single point with density of states (11 atoms, 144 k-points, 700-point k-mesh for the density of states, spin-polarised): 71 s on 16 vCPUs (AMD EPYC)."]}}